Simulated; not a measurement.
{"formula": "Ag2GaAlSe4", "space_group": "I-4", "property": "Seebeck coefficient against doping and temperature", "of": {"carriers": "holes"}, "method": {"name": "Boltzmann equation at a constant relaxation time, on HSE06's bands with spin–orbit coupling, as our own script fitted them to its levels and r²SCAN's", "program": "The DFT code and BoltzTraP2 26.3.1"}, "notes": ["BoltzTraP2 interpolated the bands from 291 k-points that symmetry leaves distinct, and misses further points near the edges by about 1 meV.", "Each mass is that of one parabolic band with as many holes and the same conductivity or Seebeck coefficient.", "The values without an axis are for grains of all orientations side by side.", "While one sign of carrier conducts, the coefficient depends on how the relaxation time changes with energy, and not on its length. The second set of values has scattering in proportion to the density of states, which in doped crystals missed measurements by more, nearly always falling short, and sometimes had the wrong sign.", "Doping only moves the Fermi level in the static crystal's bands, which is crude at 10²¹ per cm³. Phonon drag and polarons are left out, and whether the crystal can be so doped or so heated isn't calculated.", "The remaining notes are on the crystal's structure and ground state.", "r²SCAN+rVV10 puts Cu's and Ag's filled d levels too high, so such a compound's gap is typically 0.6 to 1.1 eV too narrow, and can close."], "caution": "Some of these results are doubtful; see the notes after them.", "values": {"net_doping_per_cm3": [1e+18, 1e+19, 1e+20, 1e+21], "seebeck_coefficient_microvolt_per_K": {"300 K": [470, 282, 142, 74], "600 K": [634, 438, 259, 126], "900 K": [720, 522, 330, 162]}, "seebeck_coefficient_with_scattering_by_density_of_states_microvolt_per_K": {"300 K": [370, 181, 47, 2], "600 K": [500, 304, 128, 28], "900 K": [588, 390, 202, 63]}, "seebeck_coefficient_by_axis_microvolt_per_K": {"a": {"300 K": [496, 305, 154, 75], "600 K": [648, 452, 268, 128], "900 K": [728, 530, 337, 165]}, "c": {"300 K": [441, 253, 122, 71], "600 K": [609, 414, 240, 121], "900 K": [704, 507, 317, 156]}}, "conductivity_over_relaxation_time_1e18_per_ohm_m_s": {"300 K": [0.041, 0.4, 3.4, 24], "600 K": [0.03, 0.29, 2.7, 21], "900 K": [0.023, 0.23, 2.2, 18]}, "conductivity_over_relaxation_time_by_axis_1e18_per_ohm_m_s": {"a": {"300 K": [0.033, 0.33, 3.2, 24], "600 K": [0.028, 0.28, 2.7, 22], "900 K": [0.023, 0.23, 2.2, 19]}, "c": {"300 K": [0.057, 0.53, 3.7, 22], "600 K": [0.032, 0.32, 2.8, 19], "900 K": [0.022, 0.22, 2.1, 17]}}, "fermi_level_below_the_valence_band_top_eV": {"300 K": [-0.07, -0.01, 0.08, 0.22], "600 K": [-0.23, -0.11, 0.02, 0.19], "900 K": [-0.42, -0.24, -0.06, 0.15]}, "conductivity_mass_in_electron_masses": {"300 K": [0.68, 0.71, 0.84, 1.2], "600 K": [0.95, 0.96, 1.0, 1.4], "900 K": [1.2, 1.3, 1.3, 1.6]}, "seebeck_mass_in_electron_masses": {"300 K": [0.84, 0.88, 1.2, 2.5], "600 K": [1.5, 1.5, 1.7, 2.4], "900 K": [1.9, 1.9, 2.0, 2.3]}, "highest_power_factor_over_relaxation_time_1e10_W_per_m_K2_s": {"300 K": 13, "600 K": 33, "900 K": 48}, "doping_at_that_power_factor_per_cm3": {"300 K": 1e+21, "600 K": 1e+21, "900 K": 1e+21}, "seebeck_coefficient_at_that_power_factor_microvolt_per_K": {"300 K": 74, "600 K": 126, "900 K": 162}, "with_a_coefficient_of_at_least_100_microvolt_per_K": {"highest_power_factor_over_relaxation_time_1e10_W_per_m_K2_s": {"300 K": 9.4}, "doping_at_that_power_factor_per_cm3": {"300 K": 3e+20}, "seebeck_coefficient_at_that_power_factor_microvolt_per_K": {"300 K": 100}}, "gap_of_these_bands_eV": 1.85}, "structure": {"cell": {"a": 5.985, "c": 10.886}, "sites": [["Ag", "2a", 0, 0, 0], ["Ag", "2c", 0, 0.5, 0.25], ["Ga", "2b", 0, 0, 0.5], ["Al", "2d", 0, 0.5, 0.75], ["Se", "8g", 0.2163, 0.2509, 0.6259]], "relaxed_in": "r²SCAN+rVV10", "starting_structure": "a calculated one from the Open Quantum Materials Database"}, "ground_state": {"method": "r²SCAN+rVV10", "program": "dft", "energy_above_hull_meV_per_atom": 1, "magnetic_order": "none"}, "notes_on_the_results": {"notes": ["The bands are r²SCAN's, corrected by a fit to HSE06's own levels at 39 k-points. Near the edges the fit misses a point that is left out of it by about 2 meV, on average.", "The bands have a gap of 1.85 eV, against a gap of 1.30 eV in r²SCAN with spin–orbit coupling.", "Within 0.3 eV of their top, the valence bands have maxima at Γ (one valley), at Γ (one valley, 0.22 eV lower) and at a point near k = (0.56, 0, 0) (4 valleys, with one spin, 0.26 eV lower). Here k is in the reciprocal axes of the conventional cell. Valleys with a barrier of under 15 meV between them count as one. Where the coupling parts the spins, a valley that is named for a point may lie beside it.", "The highest power factor is sought among the dopings of 10¹⁷ to 10²¹ per cm³ that give the coefficient the carriers' own sign, and leave the Fermi level within 0.5 eV of the gap. At 300, 600 and 900 K it is still rising at one of those limits. At 300 K its coefficient is under 100 μV/K in size, so the carriers' own conduction of heat would leave a poor thermoelectric."], "on_the_method": {"known_error": "In our only tests with gaps over 1 eV in r²SCAN, on three oxides and TiCoSb, whose gaps reach 2.2 eV, it fell short of all 14 measured coefficients, typically by a third."}}, "run_times": {"this_property": ["r²SCAN single point, 2 runs (8 atoms): 8 s (4×4×4 k-mesh) and 15 s (200 k-points) on 4 vCPUs (AMD EPYC).", "r²SCAN single point with band energies, 2 runs (8 atoms, 4×4×4 k-mesh): 9 s (bands at 3 k-points) and 21 s (bands at 62 k-points) on 4 vCPUs (AMD EPYC).", "r²SCAN+SOC single point with band energies, 6 runs (8 atoms, 4×4×4 k-mesh): from 14 s (bands at 21 k-points) to 40 s (bands at 81 k-points) on 16 vCPUs (AMD EPYC), summing to 2.8 min.", "r²SCAN+SOC single point with band energies (8 atoms, 4×4×4 k-mesh, bands at 5 k-points): 26 s on 4 vCPUs (AMD EPYC).", "Gaussian-process model of a hybrid's correction to the bands, 3 runs: 1 to 2 s each on 4 vCPUs (AMD EPYC), summing to 5 s.", "HSE06+SOC single point with band energies, 2 runs (8 atoms, 16 k-points, light settings): 3.3 min (bands at 15 k-points) and 4.0 min (bands at 19 k-points) on 16 vCPUs (AMD EPYC).", "BoltzTraP2, band interpolation and Boltzmann transport (8 atoms, 10 bands, 291 irreducible k-points): 10 s on 4 vCPUs (AMD EPYC).", "BoltzTraP2, band interpolation and search for valleys (8 atoms, 10 bands, 291 irreducible k-points): 8 s on 4 vCPUs (AMD EPYC).", "Together these used 2.8 vCPU-hours."]}}